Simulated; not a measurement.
{"formula": "NiNb3(PO4)6", "space_group": "P1", "property": "surface energy and band edges", "of": {"face": "(1 1 0)", "terminations": ["O, with NiO at 0.55 Å, PO at 1.35 Å and O at 1.46 Å beneath it as cut", "O, with PO at 1.38 Å and 2 O at 1.64 Å beneath it as cut"]}, "method": {"name": "r²SCAN+U (U = 2.4 eV on Ni) on a slab, with HSE06 for the band edges that are marked so", "program": "dft"}, "notes": ["The cut isn't flat, but goes round some atoms.", "The cut breaks 4.5 Nb–O (1.93 to 2.01 Å) and 4.5 Ni–O (1.90 to 2.01 Å) bonds per nm², for the two new faces together.", "The slab's two sides differ, so its energy and stress are their means, and any pair of numbers is in the order of the terminations.", "The slab is bare and stoichiometric. A learned potential (PET-OMat) chose its cut and starting positions, from which r²SCAN+U relaxed it, with its middle held.", "The remaining notes are on the crystal's structure and ground state.", "In our tests on oxides, the gap in r²SCAN with a U missed measured ones by 0.5 eV on average, and was about as often too wide as too narrow.", "r²SCAN+U can choose the wrong magnetic order, or give one to a crystal that really has none.", "With a U, an order of the d orbitals can distort a crystal far more than it really does."], "caution": "Some of these results are doubtful; see the notes after them.", "structure": {"cell": {"a": 8.495, "b": 8.541, "c": 8.846, "alpha": 61.44, "beta": 89.73, "gamma": 60.43}, "sites": [["Ni", "1a", 0, 0, 0], ["Nb", "1a", 0.2113, 0.5693, 0.645], ["Nb", "1a", 0.4933, 0.0089, 0.4874], ["Nb", "1a", 0.7068, 0.5782, 0.1316], ["P", "1a", 0.1033, 0.0702, 0.2999], ["P", "1a", 0.3087, 0.07, 0.8205], ["P", "1a", 0.373, 0.5144, 0.3063], ["P", "1a", 0.6125, 0.5014, 0.8136], ["P", "1a", 0.8243, 0.8029, 0.3036], ["P", "1a", 0.8824, 0.8064, 0.8145], ["O", "1a", 0.0707, 0.669, 0.7883], ["O", "1a", 0.1199, 0.0479, 0.1401], ["O", "1a", 0.1361, 0.8725, 0.4735], ["O", "1a", 0.1486, 0.0383, 0.8392], ["O", "1a", 0.1965, 0.682, 0.1516], ["O", "1a", 0.2575, 0.2845, 0.7946], ["O", "1a", 0.2603, 0.1006, 0.337], ["O", "1a", 0.3512, 0.4968, 0.4858], ["O", "1a", 0.3524, 0.0823, 0.6469], ["O", "1a", 0.4413, 0.2932, 0.3397], ["O", "1a", 0.4446, 0.4808, 0.7864], ["O", "1a", 0.4932, 0.8901, 0.9791], ["O", "1a", 0.5435, 0.5367, 0.2787], ["O", "1a", 0.5571, 0.7171, 0.6418], ["O", "1a", 0.5988, 0.5355, 0.9715], ["O", "1a", 0.6358, 0.9267, 0.3354], ["O", "1a", 0.7238, 0.9265, 0.6409], ["O", "1a", 0.7997, 0.323, 0.8406], ["O", "1a", 0.8134, 0.6493, 0.2657], ["O", "1a", 0.8418, 0.9718, 0.1501], ["O", "1a", 0.8549, 0.6417, 0.9682], ["O", "1a", 0.8743, 0.9679, 0.8453], ["O", "1a", 0.913, 0.2703, 0.2651], ["O", "1a", 0.9825, 0.659, 0.4823]], "relaxed_in": "r²SCAN+U (U = 2.4 eV on Ni)", "starting_structure": "a calculated one from the Materials Project", "slab": {"atoms": 102, "thickness_A": 21.0, "surface_cell": {"a": 8.57, "b": 8.85, "gamma": 61.9}}}, "values": {"mean_surface_energy_J_per_m2": null, "ionisation_energy_eV": null, "electron_affinity_eV": null}, "ground_state": {"method": "r²SCAN+U", "program": "dft", "energy_above_hull_meV_per_atom": 12, "magnetic_order": "ferromagnetic", "kind_of_order_is_decided_in_this_method": false}, "notes_on_the_results": {"notes": ["The slab, or the cell that it's set against, may not have kept the crystal's state of spins and orbitals, since the slab has under a quarter of that cell's gap. So its figures are unreliable, and none is given as a value.", "In the slab's middle, the orbitals that have a U started from the crystal's own filling. Near its faces they went on from a thinner slab's, which had started from that too. The free atoms were slightly shaken. Some or all of the outer Ni ions ended in another filling than the crystal's. The outer ions' other fillings weren't searched, and one may lie lower.", "The remaining notes are on the crystal's structure and ground state.", "The crystal's relaxation began in space group R3 with 34 atoms in the primitive cell, and didn't keep that symmetry.", "The magnetic order is undecided, since the lowest states are too close to rank with confidence. The spins lie 8.5 Å or more apart and hardly couple, so they would be paramagnetic at all but the lowest temperatures."], "on_the_method": {"known_error": "None applies, since it gives no value."}}, "run_times": {"this_property": ["The learned potential PET-OMat, first guess at the structure, which DFT may not use (34 atoms): 32 s on 4 vCPUs (AMD EPYC).", "The learned potential PET-OMat, screening and relaxations of candidate slabs, 6 runs: from 2.2 min (at most 96 atoms, 1 face) to 17 min (at most 200 atoms, 8 faces) on 16 vCPUs, summing to 38 min.", "r²SCAN+U single point, 25 runs (spin-polarised): from 82 s (68 atoms, 9 k-points, cell with vacuum) to 44 min (102 atoms, 49 k-points, cell with vacuum) on 16 vCPUs, summing to 5.4 h.", "r²SCAN+U relaxation in a fixed cell, 15 runs (spin-polarised): from 2.6 min (68 atoms, 25 k-points, cell with vacuum, 5 steps) to 37 min (102 atoms, 25 k-points, cell with vacuum, 12 steps) on 16 vCPUs, summing to 3.3 h.", "r²SCAN+U single point with band energies, 5 runs (spin-polarised): from 44 s (34 atoms, 3×3×3 k-mesh, bands at 1 k-point) to 30 min (102 atoms, 49 k-points, bands at 20 k-points, cell with vacuum) on 16 vCPUs (Intel Xeon), summing to 84 min.", "HSE06 single point with band energies (34 atoms, 3×3×3 k-mesh, bands at 7 k-points, spin-polarised): 5.3 min on 32 vCPUs (Intel Xeon).", "HSE06 single point, unfinished, 2 runs (68 atoms, 9 k-points, spin-polarised, cell with vacuum): 7.7 to 13 h each on 16 vCPUs (Intel Xeon).", "HSE06 single point (68 atoms, 9 k-points, spin-polarised, cell with vacuum): 4.4 h on 32 vCPUs (Intel Xeon).", "Together these used 640 vCPU-hours.", "These runs were for 4 cuts of its faces together."]}}